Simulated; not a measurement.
{"formula": "Eu2ZnP2", "space_group": "Cmc2_1", "property": "magnetic ground state among collinear orders", "method": {"name": "r²SCAN", "program": "dft", "known_error": "On compounds whose moments are Eu's in our tests, it told rightly whether a magnet has a net moment or is an antiferromagnet in 40 of 65, gave a net moment to 25 of the 51 antiferromagnets, and gave moments to all 6 that have no magnetic order. Its competing phases and elements may have used one too. Put on one zero, their energies agreed within 0.13 meV per atom in nine of ten, but about one magnetic run in fifty ended in another state."}, "notes": ["The moments are spins alone, and a site's is that within a sphere whose radius is about 0.4 of its atom's shortest bond.", "A label such as Eu1 counts that element's sites, in the structure's order.", "The polarisation is averaged over about 0.1 eV.", "r²SCAN can make the volume of a compound of divalent Eu 5% too small.", "r²SCAN can choose the wrong magnetic order in a metal."], "caution": "Some of these results are doubtful; see the notes after them.", "structure": {"cell": {"a": 4.129, "b": 15.745, "c": 7.221}, "sites": [["Eu", "4a", 0, 0.0354, 0], ["Eu", "4a", 0, 0.2055, 0.3317], ["Zn", "4a", 0, 0.4042, 0.1459], ["P", "4a", 0, 0.1674, 0.7274], ["P", "4a", 0, 0.4384, 0.7977]], "relaxed_in": "r²SCAN", "starting_structure": "a measured one from the Crystallography Open Database"}, "values": {"magnetic_order": "ferromagnetic", "kind_of_order_is_decided_in_this_method": true, "net_moment_μB_per_formula_unit": 14.0, "magnetisation_T": 1.39, "site_moments_μB": {"Eu1": 6.74, "Eu2": 6.81, "P1": -0.05, "P2": -0.08}, "spin_polarisation_at_fermi_level_percent": 96, "list_of_orders": [{"order": "parallel spins", "energy_meV_per_magnetic_atom": 0}, {"order": "spins opposed in none of the Eu1–Eu2 pairs at 3.59 Å, none of the Eu1–Eu1 pairs at 3.78 Å, none at 4.13 Å and all of the Eu2–Eu2 pairs at 4.39 Å", "energy_meV_per_magnetic_atom": 14.4}, {"order": "spins opposed in none of the Eu1–Eu2 pairs at 3.59 Å, all of the Eu1–Eu1 pairs at 3.78 Å, none at 4.13 Å and none of the Eu2–Eu2 pairs at 4.39 Å", "energy_meV_per_magnetic_atom": 18.4}, {"order": "spins opposed in all of the Eu1–Eu2 pairs at 3.59 Å, none of the Eu1–Eu1 pairs at 3.78 Å, none at 4.13 Å and all of the Eu2–Eu2 pairs at 4.39 Å", "energy_meV_per_magnetic_atom": 23}]}, "ground_state": {"method": "r²SCAN", "program": "dft", "energy_above_hull_meV_per_atom": 0}, "notes_on_the_results": {"notes": ["By their coarse meshes of k-points, the list's energies can be several meV off.", "This is the lowest state found from 14 collinear starts. The list's distances and energies, per Eu, are from rougher runs with fewer k-points, on the structure relaxed from parallel spins. With the full k-points, and relaxed only where that promised a gain, the best other state lies 14.2 meV per Eu higher. The list leaves out further states, from +23 up.", "The minority spin has a gap of 1.23 eV, with the Fermi level within 0.05 eV of its upper edge. r²SCAN puts europium's filled 4f states too high, which often closes a gap, and then makes its magnetic order and spin polarisation unreliable. In that functional the crystal's electrons nearly fill whole bands, so the real one may well be a semiconductor."]}}